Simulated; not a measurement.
{"film": "amorphous In–Ga–Zn oxide (In:Ga:Zn = 1:4:1)", "defect": "one H in an oxygen vacancy", "series": "Single H atoms in oxygen vacancies in amorphous In–Ga–Zn oxide (In:Ga:Zn = 1:4:1), from site to site", "method": "Plane-wave PAW DFT in our DFT code, at the one k-point (¼, ¼, ¼) and at the film's own fixed lattice. r²SCAN found the structures, with the middle of a smooth cutoff at 330 eV in the searches and then at 540 eV. HSE06, DD-PBE0 and HISS are single points at those structures, at 510 eV. DD-PBE0 has 1/ε∞ = 0.294 of exact exchange, by the film's calculated ε∞, and HISS is a double range-separated hybrid. An even number of electrons was relaxed without spin, and then tested for a lower magnetic state in r²SCAN, but in the hybrids only at saddles with a narrow gap. \"HSE06, relaxed\" is no single point, but has each structure converged again in HSE06. At each charge DFT relaxed starting structures about the site, and for a full shell that stayed there a learned potential proposed more. The lowest form at the site was taken, which needn't be the lowest in the cell. Where hops were searched, it then settled, step by step, into any lower minimum that it reaches with its electrons kept, either over less than 0.2 eV or, if that minimum is no hop away, by a way no higher than its lowest hop. Values are for the settled form unless they say otherwise. Only forms with the H on metal were searched, and a hydroxyl beside trapped electrons may lie lower. Further electrons count as the defect's if a metal within 4.2 Å of the H has a good share of them, so their trap may be a new bond beside it. Some starts at −1 moved metals or an O by 1 to 3 Å to make room for one, and how fast such a form arises is unknown. The learned potential followed up only the first round of those starts, and only where that gave a new or lower form. A formation energy has the Fermi level at the conduction edge, counts O from ½O₂ and H from ½H₂ at rest, and has Kumagai and Oba's correction for a charge's images. A level (q/q′) is the Fermi level at which those charges tie. Levels are counted from the same method's conduction edge in the perfect cell, with its atoms at rest, so a negative one is in the gap and a positive one in the band. That edge is at Γ, from a 2×2×2 mesh. Electrons that spread over more than a quarter of the atoms are the band's, and give no value. Atoms' shares and charges, lengths and harmonic wavenumbers are r²SCAN's. A free energy adds the ideal gas and three modes for each atom that comes or goes, and no other change in the film's vibrations or edges. To see whether the glass itself had relaxed, each full shell's form was undone, with any missing O put back in the best of up to 25 holes. A form one hop away wasn't, and may include such a gain. It's the end of one of the lowest few hops, and others may end lower. In, Ga and Zn count as bonded to O within 2.65, 2.35 and 2.5 Å, and to H within 2.45, 2.2 and 2.25. A bond to O is broken or made if it passes that by 0.15 Å on both sides. Coordinates are in Å from the O, the vacant site, the H or the middle of two H.", "film's_making": "The film is modelled by 8 cubic, periodic and stoichiometric cells of 174 atoms, with no surface and no hydrogen of their own. A learned potential cooled each from a melt, at 10 K/ps from 1,900 to 700 K, at no pressure. r²SCAN relaxed the cells to zero pressure, though a cube keeps a shear stress of about 1 GPa, and aged them: it put a vacancy (neutral, and +2) or a proton at each O, or a hydride beside each metal atom, relaxed, undid that and relaxed again, and kept any form that was over 0.04 eV lower with no O–O or metal–metal bond. A wider search can still find lower ones. A sputtered or ALD film isn't made so, and its structure may differ.", "known_errors": "At 34 sites r²SCAN's search was repeated with twice the effort and another seed. Of their 60 forms, 49 kept their energy within 0.05 eV. Seven came out lower, by up to 0.4 eV (about 30% of r²SCAN's gap), and four higher, by up to 0.75. Forms in five compositions were relaxed again in cells eight times as large, in r²SCAN at the lower cutoff and with no new search. Some bare vacancies then gave their electrons to the band, and fell by 0.4 to 1.5 eV (30% of r²SCAN's gap or more), so the small cell can hold forms that a film wouldn't. They were all three neutral ones whose filled level lay within 0.3 eV of the conduction edge, three of 13 from there to 0.7, and seven of nine at +1 within 0.6, but none of 13 deeper forms. With electrons kept at the defect, 39 levels moved by 0.05 eV (root mean square; 4% of that gap), and 81 formation energies by 0.06, but 20 others, in which more than five atoms move over 0.5 Å, by 0.18 (15%). At the same structures, 16 r²SCAN levels differed in VASP by 0.04 eV, and 40 formation energies by 0.07 (root mean squares; 3 and 5% of the gap). From each method's conduction edge, 29 levels lay on average 0.57 eV higher in r²SCAN than in the RPA with G₀W₀'s edge, and 0.40 higher in HSE06 (19 and 14% of G₀W₀'s gap). DD-PBE0's and HISS's differed from the RPA's by 2 and 5% of it (root mean squares), though their gaps are 17% wider. Those tests were made before starts that rearrange the film were added at −1. With about twice the starts, that form's energy then stayed within 0.05 eV at 11 of 16 sites, fell at two, by up to 0.7 eV (about half of r²SCAN's gap), and rose at three, by up to 0.5. In cells eight times as large, 20 forms with two electrons trapped beside one H were relaxed again too. Five of the nine whose filled level lay over r²SCAN's conduction edge or within 0.3 eV of it gave them to the band, but none of 11 deeper ones. With their electrons kept, their levels moved by 0.05 eV (root mean square; 3% of r²SCAN's gap). ", "lab_check": "We found no measured thermodynamic level or formation energy of this defect in an amorphous film, so those and their trends with composition are unchecked. In crystalline ZnO, r²SCAN makes H on an O site a shallow donor, as is observed. Five of hydrogen's harmonic wavenumbers in crystalline ZnO and In₂O₃ were 5.3% from measured ones in r²SCAN (root mean square, with the stretches' anharmonicity taken out), which just misses our bar of 5%. This defect's two were 8% low and 5% high. HSE06's gap of amorphous InGaZnO₄ is 21% under measured ones, and DD-PBE0's and HISS's are 8 to 9% over.", "cell": {"atoms": "In12 Ga48 Zn12 O102", "side_Å": 12.86, "film's_density_g/cm³": 5.53}, "site": "cell 5, site 136 (InGa2), an O that was chosen at random, apart from its cell's others", "that_O_in_the_perfect_film": {"its_metals_(and_how_many_O_each_has)": "Ga at 1.84 Å (4 O), Ga at 1.84 Å (4 O), In at 2.12 Å (5 O)", "Bader_charge_e": -1.32, "electron's_potential_energy_over_the_mean_at_O_eV": -0.04, "atoms_within_3.5_Å_xyz": "O 0.00 0.00 0.00; Ga 0.52 -1.75 -0.24; Ga -0.10 1.17 -1.42; In -0.78 0.79 1.81; O -2.52 0.97 0.61; O 0.77 -2.11 1.64; O -1.69 0.49 -2.20; O 1.21 0.70 2.55; O 1.25 0.69 -2.53; O -0.98 -2.83 -0.73; O 1.78 -2.10 -1.44; O -0.02 3.01 -1.04; Ga -3.06 0.13 -0.95; O 2.58 2.21 0.02; O -0.18 2.89 1.81; Ga 1.73 -1.06 2.84"}, "cell's_gap_eV": {"r²SCAN": 1.69, "HSE06": 2.87, "DD-PBE0": 4.02, "HISS": 3.81, "HSE06, relaxed": 2.9}, "calculated_static_permittivity_in_the_correction": 11.9, "charges": [{"charge": "+1", "starting_structures": "26", "hydrogen_is": "H on metal", "hydrogen": [{"nearest_O_Å": 2.682, "its_metals": "Ga at 1.74 Å (3 O), Ga at 1.76 Å (3 O)", "Bader_charge_e": -0.48}], "from_the_chosen_site_Å": 0.24, "film's_change": {"furthest_move": "In by 0.31 Å", "bonds_broken": "1 Zn–O"}, "atoms_within_3.5_Å_xyz": "H 0.00 0.00 0.00; Ga 0.40 -1.69 -0.07; Ga -0.20 1.25 -1.22; In -0.98 1.02 2.27; O -1.76 0.51 -1.96; O 1.15 0.75 -2.31; O 0.60 -1.97 1.80; O -2.47 1.02 0.78; O 1.06 0.71 2.47; O 1.68 -2.01 -1.24; O -1.12 -2.69 -0.52; O -0.12 3.06 -0.80; Ga -3.16 0.17 -0.73; O 2.45 2.25 0.19", "H's_wavenumbers_cm⁻¹": [1439, 991, 706], "formation_energy_eV": {"r²SCAN": 4.07, "HSE06": 4.19, "DD-PBE0": 4.72, "HISS": 4.86, "HSE06, relaxed": 4.21}, "of_which_the_images'_correction_in_r²SCAN_eV": 0.11, "a_lower_form_one_hop_away": {"hop": "from H on metal to a hydroxyl", "barrier_in_r²SCAN_eV": 1.18, "formation_energy_eV": {"r²SCAN": 3.95, "HSE06": 4.06, "DD-PBE0": 4.64, "HISS": 4.94, "HSE06, relaxed": 4.08}}, "to_add_for_a_free_energy_eV": {"for its O, against 0.2 bar of O₂": {"100 °C": -0.4}, "for its H, against 0.05 bar of H₂": {"100 °C": 0.31, "250 °C": 0.43}, "note": "Those two gases can't be in equilibrium together. In H₂, water sets a far lower potential for O, which wasn't calculated."}}, {"charge": "0", "starting_structures": "11, of which 7 gave electrons to the conduction band", "hydrogen_is": "H on metal", "hydrogen": [{"nearest_O_Å": 2.664, "its_metals": "Ga at 1.60 Å (3 O), In at 2.06 Å (5 O)", "Bader_charge_e": -0.45}], "trapped_electrons": {"of_the_highest_filled_level": "Ga with 3 O has 32% (and gains 0.55 e)"}, "from_the_chosen_site_Å": 0.38, "film's_change": {"furthest_move": "Ga by 1.59 Å", "move_over_0.5_Å": "1 Ga", "bonds_broken": "1 In–O, 1 Ga–O and 1 Zn–O", "bonds_made": "1 In–O, 1 Ga–O and 1 Zn–O"}, "trapped_electrons'_Kohn–Sham_level_eV": {"r²SCAN": -0.17, "HSE06": -0.67, "DD-PBE0": -1.64, "HISS": -1.17, "HSE06, relaxed": -0.83}, "formation_energy_eV": {"r²SCAN": 5.72, "HSE06": 5.73, "DD-PBE0": 5.84, "HISS": 6.27, "HSE06, relaxed": 5.72}}, {"charge": "−1", "starting_structures": "106, of which 36 gave electrons to the conduction band, 3 went to another place or bonding and 2 trapped their charge elsewhere in the film", "hydrogen_is": "H on metal", "hydrogen": [{"nearest_O_Å": 2.536, "its_metals": "Ga at 1.57 Å (3 O), In at 1.98 Å (5 O)", "Bader_charge_e": -0.44}], "trapped_electrons": {"of_the_highest_filled_level": "Ga with 2 O has 23% (and gains 0.93 e), Zn with 4 O has 14% (and gains 0.31 e)", "closest_of_those_metals": "Ga–Zn at 2.50 Å, against 3.35 in the perfect film"}, "from_the_chosen_site_Å": 0.48, "film's_change": {"furthest_move": "O by 3.24 Å", "move_over_0.5_Å": "2 O and 1 Ga", "bonds_broken": "1 In–O, 1 Ga–O and 3 Zn–O", "bonds_made": "2 In–O, 1 Ga–O and 1 Zn–O"}, "atoms_within_3.5_Å_xyz": "H 0.00 0.00 0.00; Ga -0.30 0.78 -1.33; In -0.90 0.07 1.76; O -0.11 -2.03 1.51; O 0.96 0.18 -2.53; O 1.04 0.22 2.52; O -1.90 0.05 -2.07; O -2.69 0.40 0.70; O -0.27 2.64 -1.04; O 2.29 1.87 0.07; Ga 1.15 -2.87 0.22; O -0.45 2.46 1.85; Ga -3.33 -0.32 -0.88; O 3.34 -0.94 -0.32", "H's_wavenumbers_cm⁻¹": [1958, 898, 594], "trapped_electrons'_Kohn–Sham_level_eV": {"r²SCAN": -1.23, "HSE06": -2.01, "DD-PBE0": -3.05, "HISS": -2.67, "HSE06, relaxed": -2.05}, "formation_energy_eV": {"r²SCAN": 5.26, "HSE06": 4.99, "DD-PBE0": 4.62, "HISS": 5.13, "HSE06, relaxed": 4.96}, "of_which_the_images'_correction_in_r²SCAN_eV": 0.09, "to_add_for_a_free_energy_eV": {"for its O, against 0.2 bar of O₂": {"100 °C": -0.4}, "for its H, against 0.05 bar of H₂": {"100 °C": 0.33}, "note": "Those two gases can't be in equilibrium together. In H₂, water sets a far lower potential for O, which wasn't calculated."}}], "level_(+1/−1)_from_the_conduction_edge_eV": {"r²SCAN": 0.59, "HSE06": 0.4, "DD-PBE0": -0.05, "HISS": 0.13, "HSE06, relaxed": 0.37}, "that_level_with_the_lower_forms_one_hop_away_eV": {"r²SCAN": 0.65, "HSE06": 0.47, "DD-PBE0": -0.01, "HISS": 0.09, "HSE06, relaxed": 0.44}, "stable_charge_at_the_conduction_edge,_before_any_hop": {"r²SCAN": "+1", "HSE06": "+1", "DD-PBE0": "−1", "HISS": "+1", "HSE06, relaxed": "+1"}, "those_methods_agree_on_it": false, "formation_energy_of_this_site's_vacancy_with_no_H,_before_any_settling_elsewhere,_by_charge_eV": {"+2": {"r²SCAN": 4.7, "HSE06": 4.97, "DD-PBE0": 5.99, "HISS": 6.12, "HSE06, relaxed": 5.02}, "0": {"r²SCAN": 4.03, "HSE06": 3.92, "DD-PBE0": 4.06, "HISS": 4.51, "HSE06, relaxed": 3.92}}, "energy_of_filling_it_from_H₂,_for_each_H,_with_electrons_at_the_conduction_edge_eV": {"from charge 0 to +1": {"r²SCAN": 0.04, "HSE06": 0.26, "DD-PBE0": 0.66, "HISS": 0.34, "HSE06, relaxed": 0.29}, "from charge +2 to +1": {"r²SCAN": -0.63, "HSE06": -0.78, "DD-PBE0": -1.28, "HISS": -1.26, "HSE06, relaxed": -0.81}}, "notes": ["At charge 0, in r²SCAN, the highest filled level lies over the conduction edge or within 0.6 eV of it, so in a larger cell the band may take its electrons.", "At charge −1, a start in which the vacancy or its H went to another place or bonding lay 0.6 eV lower in the search.", "At charge −1, the film doesn't go back once the defect is undone, but in r²SCAN stays 0.63 eV over where it began."], "note_on_the_runs": "A run of rough relaxations has up to four, with the time of all and the steps of the longest.", "run_times": ["rough r²SCAN relaxations of a search, in our DFT code, 68 runs (174 atoms): 72 to 2,941 s each on 4 vCPUs (AMD EPYC, AMD EPYC 9755, Intel Xeon).", "relaxations with a learned potential, and not DFT, 2 runs (174 atoms): 4 to 6 s each on one shared H100.", "r²SCAN relaxation and single point, in our DFT code, 6 runs (174 atoms): 306 to 682 s each on 8 vCPUs (AMD EPYC 9755, Intel Xeon).", "single points in HSE06, DD-PBE0, HISS, with the search for lower states, in our DFT code, 5 runs (174 atoms): 41 to 139 s each on one H100.", "HSE06 relaxation and single point, in our DFT code, 5 runs (174 atoms): 22 to 62 s each on one H100.", "r²SCAN force constants by finite differences, in our DFT code, 3 runs (174 atoms): 154 to 459 s each on 8 vCPUs (AMD EPYC, AMD EPYC 9755, Intel Xeon).", "the molecule O₂ in each method, in our DFT code (2 atoms): 68 s on one H200.", "the molecule H₂ in each method, in our DFT code (2 atoms): 68 s on one H200.", "single points in r²SCAN, HSE06, DD-PBE0, HISS, with the search for lower states, in our DFT code (174 atoms): 129 s on one H100.", "single points in HSE06, with the search for lower states, in our DFT code (174 atoms): 39 s on one H100."]}